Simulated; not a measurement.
{"formula": "C8H12N8O5", "space_group": "P-1", "property": "electric field gradients and quadrupole couplings", "method": {"name": "r²SCAN+rVV10", "program": "dft", "known_error": "In our tests on 74 crystals, 83 quadrupole couplings of various elements lay typically 10% from the measured ones, and within 25% four times in five, though small ones can be far off."}, "notes": ["The gradients are for atoms at rest. Vzz is the tensor's principal value of largest size. A coupling is the size of eQVzz/h, for the isotope's tabulated quadrupole moment Q (Stone, IAEA, INDC(NDS)-0833, 2021). A site's number counts its element's sites in the structure's order.", "Our tests had no ²H, and no ¹⁴N in a molecule. Where water or a CH₃, NH₃ or NH₄ group turns, a measured coupling is an average, and can be far smaller.", "The remaining notes are on the crystal's structure and ground state.", "In a crystal of molecules, the gap in r²SCAN+rVV10 was typically 35 to 45% narrower than by G₀W₀ in our tests."], "caution": "Some of these results are doubtful; see the notes after them.", "structure": {"cell": {"a": 7.992, "b": 8.152, "c": 9.688, "alpha": 112.22, "beta": 99.64, "gamma": 97.64}, "sites": [["C", "2i", 0.0694, 0.195, 0.234], ["C", "2i", 0.1464, 0.8411, 0.4247], ["C", "2i", 0.2067, 0.7038, 0.0264], ["C", "2i", 0.2265, 0.8503, 0.2966], ["C", "2i", 0.2361, 0.4585, 0.4431], ["C", "2i", 0.2907, 0.3782, 0.2075], ["C", "2i", 0.3609, 0.9844, 0.3179], ["C", "2i", 0.4215, 0.9859, 0.1874], ["H", "2i", 0.0443, 0.2781, 0.4636], ["H", "2i", 0.0505, 0.6155, 0.1446], ["H", "2i", 0.0966, 0.0392, 0.9274], ["H", "2i", 0.1322, 0.9598, 0.7398], ["H", "2i", 0.1879, 0.5317, 0.6558], ["H", "2i", 0.2189, 0.3249, 0.7688], ["H", "2i", 0.3072, 0.1687, 0.6975], ["H", "2i", 0.3526, 0.6825, 0.642], ["H", "2i", 0.3572, 0.3359, 0.0036], ["H", "2i", 0.3811, 0.8457, 0.9546], ["H", "2i", 0.4202, 0.0912, 0.4302], ["H", "2i", 0.4854, 0.5257, 0.1653], ["O", "2i", 0.0088, 0.7218, 0.3827], ["O", "2i", 0.1416, 0.579, 0.8994], ["O", "2i", 0.2203, 0.9483, 0.5591], ["O", "2i", 0.3241, 0.2817, 0.7883], ["O", "2i", 0.4616, 0.8954, 0.8093], ["N", "2i", 0.0627, 0.9462, 0.8154], ["N", "2i", 0.1069, 0.3066, 0.3855], ["N", "2i", 0.1512, 0.7155, 0.1552], ["N", "2i", 0.162, 0.2258, 0.1413], ["N", "2i", 0.2608, 0.5647, 0.5905], ["N", "2i", 0.3303, 0.4987, 0.3557], ["N", "2i", 0.34, 0.8423, 0.049], ["N", "2i", 0.3862, 0.4138, 0.1184]], "relaxed_in": "r²SCAN+rVV10", "starting_structure": "a measured one from the Crystallography Open Database"}, "values": {"sites": {"C1": {"Vzz_1e21_V_per_m2": 2.6, "asymmetry": 0.68}, "C2": {"Vzz_1e21_V_per_m2": 3.31, "asymmetry": 0.07}, "C3": {"Vzz_1e21_V_per_m2": 2.28, "asymmetry": 0.61}, "C4": {"Vzz_1e21_V_per_m2": -3.37, "asymmetry": 0.73}, "C5": {"Vzz_1e21_V_per_m2": 2.59, "asymmetry": 0.77}, "C6": {"Vzz_1e21_V_per_m2": 2.92, "asymmetry": 0.21}, "C7": {"Vzz_1e21_V_per_m2": 1.41, "asymmetry": 0.68}, "C8": {"Vzz_1e21_V_per_m2": 3.22, "asymmetry": 0.88}, "H1": {"Vzz_1e21_V_per_m2": 2.08, "asymmetry": 0.28, "isotope": "2H", "quadrupole_coupling_size_MHz": 0.144, "highest_NQR_line_MHz": 0.118}, "H2": {"Vzz_1e21_V_per_m2": 2.81, "asymmetry": 0.16, "isotope": "2H", "quadrupole_coupling_size_MHz": 0.194, "highest_NQR_line_MHz": 0.154}, "H3": {"Vzz_1e21_V_per_m2": 2.92, "asymmetry": 0.2, "isotope": "2H", "quadrupole_coupling_size_MHz": 0.202, "highest_NQR_line_MHz": 0.162}, "H4": {"Vzz_1e21_V_per_m2": 3.13, "asymmetry": 0.2, "isotope": "2H", "quadrupole_coupling_size_MHz": 0.217, "highest_NQR_line_MHz": 0.173}, "H5": {"Vzz_1e21_V_per_m2": 3.51, "asymmetry": 0.17, "isotope": "2H", "quadrupole_coupling_size_MHz": 0.242, "highest_NQR_line_MHz": 0.192}, "H6": {"Vzz_1e21_V_per_m2": 3.93, "asymmetry": 0.08, "isotope": "2H", "quadrupole_coupling_size_MHz": 0.272, "highest_NQR_line_MHz": 0.21}, "H7": {"Vzz_1e21_V_per_m2": 3.56, "asymmetry": 0.12, "isotope": "2H", "quadrupole_coupling_size_MHz": 0.246, "highest_NQR_line_MHz": 0.192}, "H8": {"Vzz_1e21_V_per_m2": 3.14, "asymmetry": 0.18, "isotope": "2H", "quadrupole_coupling_size_MHz": 0.217, "highest_NQR_line_MHz": 0.173}, "H9": {"Vzz_1e21_V_per_m2": 3.22, "asymmetry": 0.17, "isotope": "2H", "quadrupole_coupling_size_MHz": 0.223, "highest_NQR_line_MHz": 0.176}, "H10": {"Vzz_1e21_V_per_m2": 2.72, "asymmetry": 0.18, "isotope": "2H", "quadrupole_coupling_size_MHz": 0.188, "highest_NQR_line_MHz": 0.149}, "H11": {"Vzz_1e21_V_per_m2": 2.89, "asymmetry": 0.07, "isotope": "2H", "quadrupole_coupling_size_MHz": 0.2, "highest_NQR_line_MHz": 0.154}, "H12": {"Vzz_1e21_V_per_m2": 3.05, "asymmetry": 0.17, "isotope": "2H", "quadrupole_coupling_size_MHz": 0.211, "highest_NQR_line_MHz": 0.167}, "O1": {"Vzz_1e21_V_per_m2": -11.8, "asymmetry": 0.63, "isotope": "17O", "quadrupole_coupling_size_MHz": 7.33, "highest_NQR_line_MHz": 2.06}, "O2": {"Vzz_1e21_V_per_m2": -12.4, "asymmetry": 0.74, "isotope": "17O", "quadrupole_coupling_size_MHz": 7.67, "highest_NQR_line_MHz": 2.12}, "O3": {"Vzz_1e21_V_per_m2": -13.1, "asymmetry": 0.49, "isotope": "17O", "quadrupole_coupling_size_MHz": 8.1, "highest_NQR_line_MHz": 2.33}, "O4": {"Vzz_1e21_V_per_m2": -13.3, "asymmetry": 0.84, "isotope": "17O", "quadrupole_coupling_size_MHz": 8.23, "highest_NQR_line_MHz": 2.23}, "O5": {"Vzz_1e21_V_per_m2": -13.4, "asymmetry": 0.55, "isotope": "17O", "quadrupole_coupling_size_MHz": 8.28, "highest_NQR_line_MHz": 2.36}, "N1": {"Vzz_1e21_V_per_m2": -6.95, "asymmetry": 0.43, "Vzz_axis": "at 90° to the line to its nearest atom, an H", "isotope": "14N", "quadrupole_coupling_size_MHz": 3.43, "highest_NQR_line_MHz": 2.94}, "N2": {"Vzz_1e21_V_per_m2": -6.25, "asymmetry": 0.6, "Vzz_axis": "at 90° to the line to its nearest atom, an H", "isotope": "14N", "quadrupole_coupling_size_MHz": 3.09, "highest_NQR_line_MHz": 2.79}, "N3": {"Vzz_1e21_V_per_m2": -5.99, "asymmetry": 0.48, "Vzz_axis": "at 89° to the line to its nearest atom, an H", "isotope": "14N", "quadrupole_coupling_size_MHz": 2.96, "highest_NQR_line_MHz": 2.57}, "N4": {"Vzz_1e21_V_per_m2": 6.06, "asymmetry": 0.7, "Vzz_axis": "at 33° to its shortest bond (to C)", "isotope": "14N", "quadrupole_coupling_size_MHz": 2.99, "highest_NQR_line_MHz": 2.77}, "N5": {"Vzz_1e21_V_per_m2": -7.29, "asymmetry": 0.4, "Vzz_axis": "at 90° to the line to its nearest atom, an H", "isotope": "14N", "quadrupole_coupling_size_MHz": 3.6, "highest_NQR_line_MHz": 3.06}, "N6": {"Vzz_1e21_V_per_m2": -6.03, "asymmetry": 0.99, "isotope": "14N", "quadrupole_coupling_size_MHz": 2.98, "highest_NQR_line_MHz": 2.98}, "N7": {"Vzz_1e21_V_per_m2": -5.6, "asymmetry": 0.54, "Vzz_axis": "at 89° to the line to its nearest atom, an H", "isotope": "14N", "quadrupole_coupling_size_MHz": 2.77, "highest_NQR_line_MHz": 2.45}, "N8": {"Vzz_1e21_V_per_m2": -6.45, "asymmetry": 0.4, "Vzz_axis": "at 89° to the line to its nearest atom, an H", "isotope": "14N", "quadrupole_coupling_size_MHz": 3.19, "highest_NQR_line_MHz": 2.71}}}, "ground_state": {"method": "r²SCAN+rVV10", "program": "dft", "energy_above_hull_meV_per_atom": 53, "magnetic_order": "none"}, "notes_on_the_results": {"notes": ["By Löwdin's projections, N1's p orbital along the axis of Vzz holds 1.64 electrons, and the two across it 1.29 each on average; N5's p orbital along the axis of Vzz holds 1.64 electrons, and the two across it 1.29 each on average; N8's p orbital along the axis of Vzz holds 1.63 electrons, and the two across it 1.29 each on average. These counts move charge from anions to cations, so they compare only between sites with like neighbours, and to about 0.03 electron. In our tests such counts followed large changes of a gradient, but not always those of about 10%.", "Where the asymmetry is near 1, Vzz's sign and axis say little."]}, "run_times": {"this_property": ["r²SCAN+rVV10 single point with electric field gradients (66 atoms, 80 k-points): 50 s on 16 vCPUs (Intel Xeon).", "r²SCAN+rVV10 single point (66 atoms, 80 k-points): 35 s on 16 vCPUs (AMD EPYC).", "Together these used 23 vCPU-minutes."]}}